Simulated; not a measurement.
{"step": "SiH2N(C(CH3)(NCH(CH3)2))(CH(CH3)2)* → iPr-amd* + SiH2*", "abbreviations": {"iPr-amd": "N,N'-diisopropylacetamidinate, C8H17N2"}, "face": "NiSi(010)", "about": "Part of a network of reactions for the thermal atomic layer deposition of NiSi on itself. The slab was cut from the crystal at rev-vdW-DF2's lattice (a = 5.156, b = 3.364, c = 5.600 Å), and is 6.7 Å thick, with its lowest 40% of atoms held and Ni and Si outermost. In rev-vdW-DF2 its surface energy is 16% above that of the lowest face that was tried, (111), at chemical potentials midway between those of the film's equilibria with its two neighbouring solids. In rev-vdW-DF2's tests of this slab with Cl, CO and an adatom, a finer k-mesh than the energies' moved an energy of adsorption by up to 0.01 eV (0.9%), a wider cell (where the site was the same) by 0.05 eV (3.9%), and more held layers by 0.03 eV (2.3%), where the percentages are of those energies' mean size. Large adsorbates in the wide cell also shift the top atoms sideways, by up to 0.5 Å, which those tests don't cover. ", "method": "Plane-wave PAW DFT in our DFT code. rev-vdW-DF2 made the structures and vibrations, from starts that learned potentials proposed, and r²SCAN+rVV10, optB88-vdW and RPBE are single points on those structures. optB88-vdW is close kin to rev-vdW-DF2, so their agreement shows little, and RPBE has no dispersion, so it binds large fragments too weakly. A star marks what is adsorbed. Each fragment is alone in its cell on a clean face, where a film that grows is crowded and rough. Energies are electronic, with no zero-point energy unless they say so. The slab is Ni60Si60, with its lowest 48 atoms held, in a cell of 1.73 nm² by 25 Å, with a dipole correction. Its k-mesh is 2×2 shifted for structures and 3×3 shifted for energies, which are extrapolated from a Gaussian smearing of 0.2 eV. Each energy had a search for lower electronic states. rev-vdW-DF2's also tested for a magnet, and the other methods have spin only where it found one. Wavenumbers are with the slab held still, so by the reduced mass the stretch of a bond to one of its atoms is too low, by up to about half where that atom is much the lighter. Reactants and products are each at their lowest found, and apart, from runs that aren't among those timed here. Atoms count as bonded within 1.22 times the sum of their covalent radii plus 0.1 Å, and hollows of different stacking aren't told apart.", "search": "The learned potential PET-MAD began 18 scans and 40 guesses with the bonds half made, and refined the lowest, which it also tried at 24 other places. Another learned potential climbed from 32 copies of the lowest tops. DFT tried 2 of the lowest paths, and a lower one may exist. Moves between sites and conformers are taken to be faster than the step. One calculator jumped between all these structures, which is the likely cause of any warning on its trajectory's energy.", "known_errors": ["Against 15 barriers of small molecules on Ru, Rh, Ir and NiAl, derived from measurements (three are those of functionals that match molecular beams, one of them RPBE), the mean absolute error was 0.41 eV (46% of the mean size) in rev-vdW-DF2, 0.50 (55%) in r²SCAN+rVV10, 0.35 (39%) in optB88-vdW and 0.16 (18%) in RPBE. On average rev-vdW-DF2 put the 7 from the gas 0.56 eV (77%) too low, the 5 splittings on the surface 0.29 eV (31%) too low and the 3 recombinations 0.28 eV (22%) too high. In rev-vdW-DF2, 29 differences between them of over 0.2 eV (0.87 on average) were 58% off, and 86% had the right sign. So rev-vdW-DF2 missed our pass mark (0.2 eV and 25%, with differences under 50% off and 85% right in sign). RPBE met it. Trends between faces are barely tested. No measured case had a halogen, a precursor or a large ligand, or was on Mo or a silicide.", "A random 162 steps were searched again on PET-MAD alone, about three times as hard and from another seed. In rev-vdW-DF2 its top was over 0.1 eV lower (about 14% of a typical barrier) in 24, and that much higher in 11. Only 10 of the lower ones were converged saddles that lead to the products, and those were at most 0.5 eV lower.", "As a test of the program alone, VASP made r²SCAN+rVV10 single points on the same structures for 1099 steps of smaller fragments without spin. Its barriers differed from our DFT code's by a mean 0.004 eV (0.6% of their mean size), and by at most 0.03."], "outcome": "The top is a saddle that was converged on DFT's forces, with a negative curvature along its mode. DFT relaxations from its two sides gave the structures before and after it. Those could stop at 0.05 eV/Å, so either may be a shelf and no true minimum.", "top_above_the_reactants_eV": {"rev-vdW-DF2": 0.76, "r²SCAN+rVV10": 0.78, "optB88-vdW": 0.84, "RPBE": 1.03, "range": "0.27 eV, 32% of their mean size (0.08 eV without RPBE)"}, "reaction_energy_eV": {"rev-vdW-DF2": -0.57, "r²SCAN+rVV10": -0.78, "optB88-vdW": -0.57, "signs": "agree"}, "rates": {"about": "By transition-state theory, at kT/h over the highest in free energy of the top and the two sides, with no tunnelling, diffusion or count of equivalent paths. Where two fragments meet, a constant is per site, and is to be multiplied by both coverages. The adsorbate's atoms vibrate harmonically on a rigid slab, with imaginary modes and those under 50 cm⁻¹ raised to that, which understates the entropy of what is loosely bound.", "°C": [200, 300, 400], "forward": {"rev-vdW-DF2_zero_point_change_to_the_top_eV": -0.05, "rev-vdW-DF2_prefactor_over_the_top_at_300_°C_per_s": "2.8e+12", "log10_rate_constant_per_s": {"rev-vdW-DF2": [4.9, 6.3, 7.2], "r²SCAN+rVV10": [4.6, 6.0, 7.0], "optB88-vdW": [4.0, 5.5, 6.6], "RPBE": [2.0, 3.9, 5.2], "range": [2.9, 2.4, 2.0], "range_without_RPBE": [0.9, 0.8, 0.6]}}, "backward": {"rev-vdW-DF2_zero_point_change_to_the_top_eV": -0.06, "rev-vdW-DF2_prefactor_over_the_top_at_300_°C_per_s": "9.3e+11", "log10_rate_constant_per_s": {"rev-vdW-DF2": [-1.6, 0.8, 2.4], "r²SCAN+rVV10": [-4.1, -1.3, 0.7], "optB88-vdW": [-2.5, 0.0, 1.8], "RPBE": [-4.2, -1.4, 0.6], "range": [2.6, 2.2, 1.8], "range_without_RPBE": [2.5, 2.1, 1.7]}}}, "in_rev-vdW-DF2": {"apart": {"SiH2N(C(CH3)(NCH(CH3)2))(CH(CH3)2)*": "C to 1 Si; N to 1 Si; Si to 2 Ni; H to 1 Ni", "iPr-amd*": "N to 1 Si (×2)", "SiH2*": "Si to 1 Ni and 2 Si; H to 1 Ni"}, "along_the_path": {"before": {"eV_against_the_top_on_the_structures_mesh": -0.03, "parting_N17–Si18_Å": 2.01, "bonded": "N to 1 Si (×2); Si to 1 Ni and 1 Si; H to 1 Ni"}, "top": {"eV_against_the_top_on_the_structures_mesh": 0.0, "parting_N17–Si18_Å": 2.26, "bonded": "N to 1 Si (×2); Si to 2 Ni and 1 Si; H to 1 Ni"}, "after": {"eV_against_the_top_on_the_structures_mesh": -0.56, "parting_N17–Si18_Å": 3.68, "bonded": "N to 1 Si (×2); Si to 2 Ni and 1 Si; H to 1 Ni"}}, "at_the_top": {"bonds_to_the_slab_Å": {"N6–Si(s)": [1.86], "N17–Si(s)": [2.0], "Si18–Ni(s)": [2.29, 2.58], "Si18–Si(s)": [2.35], "H19–Ni(s)": [1.57]}, "own_bonds_Å": {"C1–C5": 1.51, "C5–N6": 1.34, "N6–C7": 1.52, "C7–C9": 1.51, "C7–C13": 1.53, "C5–N17": 1.42, "N17–Si18": 2.26, "Si18–H19": 1.7, "Si18–H20": 1.5, "N17–C21": 1.54, "C21–C23": 1.52, "C21–C27": 1.54}, "bader_charge_e": -0.72, "bader_charges_e": {"C1": 0.01, "C5": 0.84, "N6": -1.35, "C7": 0.31, "C9": 0.0, "C13": 0.02, "N17": -1.29, "Si18": 1.36, "C21": 0.27, "C23": 0.01, "C27": 0.02}, "work_function_eV": {"clean": 5.02, "with_it": 3.79}, "d_band_centre_of_the_bonded_atoms_when_clean_eV": -1.77, "largest_move_of_a_slab_atom_Å": 0.42, "wavenumbers_cm-1": "108i 66 76 85 104 119 135 161 167 175 188 224 230 236 246 266 274 295 295 308 354 395 411 444 450 485 505 518 558 607 635 673 749 815 848 875 897 910 918 932 935 966 1004 1073 1080 1095 1116 1119 1142 1153 1197 1283 1298 1330 1339 1340 1344 1352 1358 1370 1374 1384 1406 1409 1410 1424 1428 1434 1438 1446 1459 1622 2093 2821 2880 2883 2915 2952 2955 2963 2970 2971 2992 2996 3004 3014 3017 3021 3033 3052", "structure_Å": "C1 0.00 0.00 3.11; H2 -0.26 -0.22 4.15; H3 0.72 0.83 3.08; H4 -0.91 0.36 2.60; C5 0.52 -1.15 2.28; N6 1.79 -1.09 1.85; C7 2.79 -0.67 2.91; H8 2.19 -0.44 3.81; C9 3.62 0.55 2.57; H10 4.30 0.78 3.40; H11 4.23 0.37 1.67; H12 3.00 1.44 2.38; C13 3.67 -1.87 3.27; H14 4.30 -2.17 2.41; H15 3.06 -2.74 3.56; H16 4.33 -1.59 4.10; N17 -0.37 -2.18 1.89; Si18 0.51 -4.23 1.50; H19 2.08 -3.61 1.66; H20 0.51 -4.73 2.91; C21 -1.48 -2.32 2.95; H22 -1.95 -1.33 3.01; C23 -2.59 -3.30 2.60; H24 -2.24 -4.33 2.51; H25 -3.34 -3.26 3.41; H26 -3.13 -3.04 1.67; C27 -0.90 -2.71 4.32; H28 -1.55 -2.34 5.11; H29 -0.84 -3.81 4.41; H30 0.11 -2.32 4.49; Si(s) 2.33 -1.57 0.14; Si(s) -1.09 -1.79 0.06; Si(s) -1.04 -5.24 0.05; Ni(s) 1.17 -6.13 -0.12; Ni(s) 2.30 -3.85 0.12"}}, "notes": ["Whatever has over nine atoms other than H is in a wider cell than the rest. Each energy is taken against its own cell's clean slab."], "run_times": ["a search for a fragment's poses with the learned potential PET-MAD (150 atoms): 1,925 s on 16 vCPUs (Intel Xeon).", "a search for a step's saddles with the learned potential PET-MAD (150 atoms): 3,223 s on 16 vCPUs (AMD EPYC).", "rev-vdW-DF2 search for a saddle and its ends in our DFT code, with the learned potential PET-MAD choosing the steps (150 atoms): 1,047 s on 16 vCPUs (AMD EPYC).", "rev-vdW-DF2 relaxation of a slab in our DFT code (120 atoms): 128 s on 16 vCPUs (Intel Xeon).", "rev-vdW-DF2 single point on a slab in our DFT code, with a search for lower electronic states, 3 runs (120 to 150 atoms): 95 to 1,320 s each on 16 vCPUs (Intel Xeon).", "r²SCAN+rVV10 single point on a slab in our DFT code, with a search for lower electronic states, 2 runs (120 to 150 atoms): 472 to 690 s each on 16 vCPUs (Intel Xeon).", "optB88-vdW single point on a slab in our DFT code, with a search for lower electronic states, 2 runs (120 to 150 atoms): 124 to 161 s each on 16 vCPUs (AMD EPYC).", "RPBE single point on a slab in our DFT code, with a search for lower electronic states, 2 runs (120 to 150 atoms): 119 to 251 s each on 16 vCPUs (Intel Xeon).", "searches for saddles and their ends with a learned potential, and not DFT (150 atoms): 40 s on one shared H100.", "rev-vdW-DF2 force constants of an adsorbate by finite differences in our DFT code, 5 runs (150 atoms): 1,083 to 2,726 s each on 16 vCPUs (AMD EPYC, Intel Xeon)."]}